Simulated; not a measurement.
{"formula": "BaZr(AsO4)2", "space_group": "C2/m", "property": "Seebeck coefficient against doping and temperature", "of": {"carriers": "electrons"}, "method": {"name": "Boltzmann equation at a constant relaxation time, on r²SCAN's bands with spin–orbit coupling", "program": "The DFT code and BoltzTraP2 26.3.1", "known_error": "In our only tests with gaps over 1 eV in r²SCAN, on three oxides and TiCoSb, whose gaps reach 2.2 eV, it fell short of all 14 measured coefficients, typically by a third."}, "notes": ["BoltzTraP2 interpolated the bands from 172 k-points that symmetry leaves distinct, and misses further points near the edges by about 1 meV.", "Each mass is that of one parabolic band with as many electrons and the same conductivity or Seebeck coefficient.", "While one sign of carrier conducts, the coefficient depends on how the relaxation time changes with energy, and not on its length. The second set of values has scattering in proportion to the density of states, which in doped crystals missed measurements by more, nearly always falling short, and sometimes had the wrong sign.", "The highest power factor is sought among the dopings of 10¹⁷ to 10²¹ per cm³ that give the coefficient the carriers' own sign, and leave the Fermi level within 0.5 eV of the gap.", "Doping only moves the Fermi level in the static crystal's bands, which is crude at 10²¹ per cm³. Phonon drag and polarons are left out, and whether the crystal can be so doped or so heated isn't calculated.", "The remaining notes are on the crystal's structure and ground state.", "The gap in r²SCAN is typically 20 to 30% too narrow, by our tests."], "caution": "Some of these results are doubtful; see the notes after them.", "values": {"net_doping_per_cm3": [1e+18, 1e+19, 1e+20, 1e+21], "seebeck_coefficient_microvolt_per_K": {"300 K": [-572, -374, -177, -29], "600 K": [-632, -433, -235, -60], "900 K": [-668, -470, -272, -88]}, "seebeck_coefficient_with_scattering_by_density_of_states_microvolt_per_K": {"300 K": [-565, -366, -171, -19], "600 K": [-621, -423, -224, -36], "900 K": [-650, -452, -253, -54]}, "seebeck_coefficient_by_axis_microvolt_per_K": {"best conducting": {"300 K": [-572, -374, -176, -30], "600 K": [-632, -434, -236, -63], "900 K": [-670, -472, -274, -96]}, "second": {"300 K": [-572, -374, -177, -27], "600 K": [-631, -433, -234, -52], "900 K": [-663, -464, -266, -72]}, "third": {"300 K": [-590, -392, -201, -61], "600 K": [-691, -494, -300, -175], "900 K": [-789, -594, -399, -227]}}, "conductivity_over_relaxation_time_1e18_per_ohm_m_s": {"300 K": [0.024, 0.24, 2.4, 20], "600 K": [0.023, 0.23, 2.3, 19], "900 K": [0.021, 0.21, 2.1, 18]}, "conductivity_over_relaxation_time_by_axis_1e18_per_ohm_m_s": {"best conducting": {"300 K": [0.046, 0.46, 4.5, 38], "600 K": [0.043, 0.43, 4.3, 37], "900 K": [0.041, 0.41, 4.0, 35]}, "second": {"300 K": [0.027, 0.27, 2.6, 22], "600 K": [0.025, 0.25, 2.5, 21], "900 K": [0.024, 0.23, 2.3, 19]}, "third": {"300 K": [5e-05, 0.0005, 0.0052, 0.085], "600 K": [6.2e-05, 0.00063, 0.0065, 0.12], "900 K": [8.9e-05, 0.0009, 0.0095, 0.17]}}, "fermi_level_above_the_conduction_band_bottom_eV": {"300 K": [-0.12, -0.06, 0.01, 0.22], "600 K": [-0.28, -0.16, -0.03, 0.22], "900 K": [-0.45, -0.27, -0.08, 0.2]}, "conductivity_mass_in_electron_masses": {"300 K": [1.2, 1.2, 1.2, 1.4], "600 K": [1.2, 1.2, 1.2, 1.5], "900 K": [1.3, 1.3, 1.3, 1.6]}, "seebeck_mass_in_electron_masses": {"300 K": [1.8, 1.8, 1.7, 0.96], "600 K": [1.5, 1.5, 1.4, 1.0], "900 K": [1.3, 1.3, 1.3, 1.0]}, "highest_power_factor_over_relaxation_time_1e10_W_per_m_K2_s": {"300 K": 7.5, "600 K": 14, "900 K": 20}, "doping_at_that_power_factor_per_cm3": {"300 K": 1e+20, "600 K": 2e+20, "900 K": 3e+20}, "seebeck_coefficient_at_that_power_factor_microvolt_per_K": {"300 K": -170, "600 K": -174, "900 K": -174}, "gap_of_these_bands_eV": 4.51}, "structure": {"cell": {"a": 8.633, "b": 5.59, "c": 7.992, "beta": 93.53}, "sites": [["Ba", "2a", 0, 0, 0], ["Zr", "2c", 0, 0, 0.5], ["As", "4i", 0.3689, 0, 0.7183], ["O", "4i", 0.233, 0, 0.5587], ["O", "4i", 0.3069, 0, 0.9104], ["O", "8j", 0.0199, 0.2527, 0.3067]], "relaxed_in": "r²SCAN", "starting_structure": "a calculated one from the Materials Project"}, "ground_state": {"method": "r²SCAN", "program": "dft", "energy_above_hull_meV_per_atom": 0, "magnetic_order": "none"}, "notes_on_the_results": {"notes": ["The bands have a gap of 4.51 eV, against a gap of 4.51 eV without spin–orbit coupling.", "Within 0.3 eV of their bottom, the conduction bands have minima at the zone-boundary point k = (1, 0, −0.5) (one valley). Here k is in the reciprocal axes of the conventional cell. Valleys with a barrier of under 15 meV between them count as one.", "The values without an axis are for grains of all orientations side by side. In so low a symmetry the axes are the conductivity's principal ones, which are found anew at each doping and temperature. It can conduct under 5% as well along the third as it does at best, so the coefficient there is of little use."]}, "run_times": {"this_property": ["r²SCAN+SOC single point with band energies, 2 runs (12 atoms, 48 k-points): 17 s (bands at 70 k-points) and 22 s (bands at 134 k-points) on 16 vCPUs (AMD EPYC).", "BoltzTraP2, band interpolation and Boltzmann transport (12 atoms, 13 bands, 172 irreducible k-points): 6 s on 4 vCPUs (AMD EPYC).", "BoltzTraP2, band interpolation and search for valleys (12 atoms, 13 bands, 172 irreducible k-points): 2 s on 4 vCPUs (AMD EPYC).", "Together these used 11 vCPU-minutes."]}}